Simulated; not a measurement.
{"formula": "Rb2AcNpTe4", "space_group": "P2/m", "property": "relaxed structure and formation energy", "method": {"name": "r²SCAN+rVV10", "program": "dft", "known_error": "On compounds of Pa to Cm in our tests, with or without rVV10, it missed over 50 measured formation enthalpies by 0.07 to 0.08 eV per atom and 147 volumes by 2.2% on average."}, "notes": ["A learned potential took the relaxation's first steps, and DFT finished it. No distortion of lower symmetry was looked for, except any that an order of spins or orbitals brings, so the crystal may be unstable against one.", "The values with spin–orbit coupling rest on a further run, with no atom moved and the spins started along c. All the others leave it out. With Pa to Cm we haven't tested the coupling's effect on the formation energy against measurement, and it can differ much between functionals and between programs.", "The hull is built from a list of measured and predicted phases of these elements, in the same method. Most of those were relaxed by a learned potential and then loosely by DFT, which in a few left the potential's cell as it was.", "In our tests the cohesive energies of Th to Cm missed by up to 1 eV per atom.", "A label such as Rb1 counts that element's sites, in the structure's order.", "The formation energy is relative to bcc Rb, fcc Ac, α-Np and trigonal Te.", "Our list of phases has no other structure of this formula, so none was compared.", "A partly filled 5f shell has several states in r²SCAN, and a calculation can end in one that is up to 0.1 eV per atom above the lowest, with another gap and another ranking of the magnetic orders.", "The moments on neptunium are the spins alone, without the orbital moment, which opposes the spin and is usually as large or larger. The real moments on neptunium, and their order, may be quite different, or they may vanish.", "Actinium and neptunium have no stable isotopes, so this crystal is radioactive.", "Its gap is called direct or indirect in the zone of the magnetic cell, which is twice as large as the crystal's primitive cell and folds its bands.", "With moments on an open 5f shell, the gap in r²SCAN+rVV10 was typically one to two thirds of HSE06's in our tests, both without spin–orbit coupling, which may narrow them.", "With spin–orbit coupling a gap in r²SCAN+rVV10 is usually too narrow, so it needn't be nearer the real one than the gap without.", "r²SCAN+rVV10 can choose the wrong magnetic order, or give one to a crystal that really has none."], "values": {"formation_energy_eV_per_atom": -1.589, "energy_above_hull_meV_per_atom": 8, "cohesive_energy_eV_per_atom": 4.14, "band_gap_eV": 1.32, "gap_is_direct": true, "least_direct_gap_eV": 1.32, "density_g_per_cm3": 5.81, "volume_Å3_per_atom": 40.93, "magnetic_order": "antiferromagnetic", "kind_of_order_is_decided_in_this_method": null, "net_moment_μB_per_formula_unit": 0.0, "formation_energy_with_spin_orbit_eV_per_atom": -1.556, "band_gap_with_spin_orbit_eV": 1.04, "dimensions_of_bonding": 3, "is_polar": false, "nearest_neighbours_Å": {"Np–Te": 3.2, "Ac–Te": 3.32, "Rb–Te": 3.61}, "neighbours": {"Rb1": "6 Te at 3.71 Å [RbTe₆ octahedron, angles 79 to 101°]", "Rb2": "6 Te at 3.61 Å [RbTe₆ octahedron, angles 79 to 101°]", "Ac": "6 Te at 3.32 Å [AcTe₆ octahedron, angles 85 to 95°]", "Np": "6 Te (2 at 3.20 and 4 at 3.22 Å) [NpTe₆ octahedron, angles 86 to 94°]", "Te1": "1 Np at 3.20 Å, 2 Ac at 3.32 Å and 3 Rb (2 at 3.61 and 1 at 3.71 Å)", "Te2": "2 Np at 3.22 Å, 1 Ac at 3.32 Å and 3 Rb (1 at 3.61 and 2 at 3.71 Å)"}, "lowest_mixture_of_other_formulas": [{"formula": "RbAcTe2", "space_group": "R-3m", "share_of_atoms": 0.5, "formation_energy_eV_per_atom": -1.763, "structure_is_by_analogy": true}, {"formula": "RbNpTe2", "space_group": "R-3m", "share_of_atoms": 0.5, "formation_energy_eV_per_atom": -1.432, "structure_is_from": "Alexandria"}], "energy_above_that_mixture_meV_per_atom": 8}, "structure": {"cell": {"a": 8.211, "b": 4.723, "c": 8.867, "beta": 107.81}, "sites": [["Rb", "1a", 0, 0, 0], ["Rb", "1e", 0.5, 0.5, 0], ["Ac", "1f", 0, 0.5, 0.5], ["Np", "1g", 0.5, 0, 0.5], ["Te", "2m", 0.2492, 0, 0.7143], ["Te", "2n", 0.2739, 0.5, 0.2913]], "relaxed_in": "r²SCAN+rVV10", "before_relaxation": {"source": "a calculated one from the Alexandria database", "space_group": "P2/m", "cell": {"a": 8.263, "b": 4.748, "c": 8.973, "beta": 107.79}, "sites": [["Rb", "1a", 0, 0, 0], ["Rb", "1e", 0.5, 0.5, 0], ["Ac", "1f", 0, 0.5, 0.5], ["Np", "1g", 0.5, 0, 0.5], ["Te", "2m", 0.2487, 0, 0.7104], ["Te", "2n", 0.2789, 0.5, 0.2984]]}}, "notes_on_the_results": {"notes": ["Through its 6 Te, Ac shares edges with 2 Ac and 4 Np. Through its 6 Te, Np shares edges with 4 Ac and 2 Np. That count leaves out Rb.", "A run with spin–orbit coupling can settle in several states, so it was started both afresh and from the saved density of a run without the coupling. The start from the density gives the values with the coupling, since it ended 187 meV per Np atom below the fresh start, which had a gap of 0.72 eV. These starts can't rule out a still lower state. Each run that read the density was on the DFT code, and its time includes a repeat of the run that saved it.", "The runs that ranked the magnetic orders may have filled the f orbitals differently. Another order may be as low or lower, so the one that is given isn't established."]}, "run_times": {"relaxation_and_ground_state": ["The learned potential PET-OMat, first guess at the structure, which DFT may not use (8 atoms): 7 s on 4 vCPUs (AMD EPYC).", "r²SCAN+rVV10 single point, 6 runs (8 atoms, spin-polarised): from 83 s (36 k-points, light settings) to 6.8 min (32 k-points) on 4 vCPUs (Intel Xeon), summing to 16 min.", "r²SCAN+rVV10 single point, 7 runs (16 atoms, spin-polarised, light settings): from 37 s to 1.7 min (both of those: 16 k-points) on 16 vCPUs (Intel Xeon), summing to 6.2 min.", "r²SCAN+rVV10 relaxation, 4 runs (spin-polarised): from 4.9 min (8 atoms, 54 k-points, 8 steps) to 18 min (16 atoms, 16 k-points, 7 steps) on 16 vCPUs (Intel Xeon), summing to 40 min.", "r²SCAN+rVV10 relaxation, with its SCF unconverged, 2 runs (spin-polarised): 2.4 min (8 atoms, 120 k-points) and 3.9 min (16 atoms, 16 k-points) on 16 vCPUs (Intel Xeon).", "r²SCAN+rVV10 single point with band energies, 3 runs (16 atoms, spin-polarised): from 3.0 min (12 k-points, bands at 11 k-points) to 5.0 min (60 k-points, bands at 12 k-points) on 16 vCPUs (Intel Xeon), summing to 12 min.", "r²SCAN+rVV10+SOC single point with band energies, 4 runs (16 atoms, 12 k-points): from 7.7 min (bands at 11 k-points) to 45 min (with a search for the band edges over many further k-points) on 16 vCPUs (Intel Xeon), summing to 1.8 h.", "Together these used 48 vCPU-hours."]}}